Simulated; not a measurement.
{"formula": "BaMgCuGa", "space_group": "R3m", "property": "electric field gradients and quadrupole couplings", "method": {"name": "r²SCAN", "program": "dft", "known_error": "These runs use the DFT code's usual PAW data, as the ground state did."}, "notes": ["The gradients are for atoms at rest. Vzz is the tensor's principal value of largest size. A coupling is the size of eQVzz/h, for the isotope's tabulated quadrupole moment Q (Stone, IAEA, INDC(NDS)-0833, 2021).", "The gradients are those of the magnetic state, whose order, uneven filling of the orbitals or slight distortion can give a site a gradient or an asymmetry that the structure's symmetry forbids. Where it makes a site's atoms differ, the largest is given. An NQR line leaves out the hyperfine field of that order, which would split it."], "caution": "Some of these results are doubtful; see the notes after them.", "structure": {"cell": {"a": 4.556, "c": 17.717}, "sites": [["Ba", "3a", 0, 0, 0], ["Mg", "3a", 0, 0, 0.4935], ["Cu", "3a", 0, 0, 0.8213], ["Ga", "3a", 0, 0, 0.1959]], "relaxed_in": "r²SCAN", "starting_structure": "a calculated one from the Alexandria database"}, "values": {"sites": {"Ba": {"Vzz_1e21_V_per_m2": -14.8, "asymmetry": 0.0, "isotope": "137Ba", "quadrupole_coupling_size_MHz": 84.5, "highest_NQR_line_MHz": 42.2}, "Mg": {"Vzz_1e21_V_per_m2": 3.14, "asymmetry": 0.0, "isotope": "25Mg", "quadrupole_coupling_size_MHz": 15.1, "highest_NQR_line_MHz": 4.53}, "Cu": {"Vzz_1e21_V_per_m2": 5.65, "asymmetry": 0.0, "Vzz_axis": "along c", "isotope": "63Cu", "quadrupole_coupling_size_MHz": 30.1, "highest_NQR_line_MHz": 15.0}, "Ga": {"Vzz_1e21_V_per_m2": 3.17, "asymmetry": 0.0, "isotope": "69Ga", "quadrupole_coupling_size_MHz": 13.1, "highest_NQR_line_MHz": 6.55}}}, "ground_state": {"method": "r²SCAN", "program": "dft", "energy_above_hull_meV_per_atom": 98, "magnetic_order": "ferromagnetic", "kind_of_order_is_decided_in_this_method": false}, "notes_on_the_results": {"notes": ["At Ba, Mg and Ga, a coarser mesh of k-points may change the gradient by up to a quarter, or by 0.04 × 10²¹ V/m² where it is small.", "The remaining notes are on the crystal's structure and ground state.", "The magnetic order is undecided, since no order with opposed spins was tried. DFT often gives a metal weak moments that the real one lacks, so this one's may not be real."]}, "run_times": {"this_property": ["r²SCAN single point with electric field gradients (4 atoms, 10,976 k-points, spin-polarised): 3.6 min on 16 vCPUs (Intel Xeon).", "r²SCAN single point with electric field gradients on a coarser k-mesh as a check (4 atoms, 5,324 k-points, spin-polarised): 3.7 min on 4 vCPUs (Intel Xeon).", "Together these used 73 vCPU-minutes."]}}